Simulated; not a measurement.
{"formula": "Ag5Ga3", "space_group": "P-4m2", "property": "electric field gradients and quadrupole couplings", "method": {"name": "r²SCAN", "program": "dft", "known_error": "In our tests on 74 crystals, 83 quadrupole couplings of various elements lay typically 10% from the measured ones, and within 25% four times in five, though small ones can be far off."}, "notes": ["The gradients are for atoms at rest. Vzz is the tensor's principal value of largest size. A coupling is the size of eQVzz/h, for the isotope's tabulated quadrupole moment Q (Stone, IAEA, INDC(NDS)-0833, 2021). A site's number counts its element's sites in the structure's order."], "caution": "Some of these results are doubtful; see the notes after them.", "values": {"sites": {"Ag1": {"Vzz_1e21_V_per_m2": 1.34, "asymmetry": 0.0}, "Ag2": {"Vzz_1e21_V_per_m2": 1.59, "asymmetry": 0.0}, "Ag3": {"Vzz_1e21_V_per_m2": -0.32, "asymmetry": 0.0}, "Ag4": {"Vzz_1e21_V_per_m2": 1.5, "asymmetry": 0.98}, "Ga1": {"Vzz_1e21_V_per_m2": 1.72, "asymmetry": 0.0, "Vzz_axis": "along c", "isotope": "69Ga", "quadrupole_coupling_size_MHz": 7.11, "highest_NQR_line_MHz": 3.55}, "Ga2": {"Vzz_1e21_V_per_m2": 1.69, "asymmetry": 0.21, "Vzz_axis": "along c", "isotope": "69Ga", "quadrupole_coupling_size_MHz": 6.97, "highest_NQR_line_MHz": 3.51}}}, "structure": {"cell": {"a": 4.092, "c": 8.083}, "sites": [["Ag", "1a", 0, 0, 0], ["Ag", "1b", 0.5, 0.5, 0], ["Ag", "1c", 0.5, 0.5, 0.5], ["Ag", "2g", 0, 0.5, 0.2561], ["Ga", "1d", 0, 0, 0.5], ["Ga", "2g", 0, 0.5, 0.7528]], "relaxed_in": "r²SCAN", "starting_structure": "a calculated one, made by putting other elements into a structure from the Materials Project or the Crystallography Open Database and relaxing it with the learned potential PET-OMat"}, "ground_state": {"method": "r²SCAN", "program": "dft", "energy_above_hull_meV_per_atom": 51, "magnetic_order": "none"}, "notes_on_the_results": {"notes": ["At Ga2, a coarser mesh of k-points changes the gradient by 6%.", "By Löwdin's projections, Ga1's p orbital along the axis of Vzz holds 0.73 electrons, and the two across it 0.82 each on average; Ga2's p orbital along the axis of Vzz holds 0.80 electrons, and the two across it 0.85 each on average. These counts move charge from anions to cations, so they compare only between sites with like neighbours, and to about 0.03 electron. In our tests an imbalance of under 0.2 electron followed the gradient poorly.", "At Ag1, Ag2, Ag3 and Ag4, a coarser mesh of k-points may change the gradient by up to a quarter, or by 0.04 × 10²¹ V/m² where it is small.", "Where the asymmetry is near 1, Vzz's sign and axis say little."]}, "run_times": {"this_property": ["r²SCAN single point with electric field gradients (8 atoms, 2,744 k-points): 24 s on 16 vCPUs (AMD EPYC).", "r²SCAN single point with electric field gradients (8 atoms, 1,352 k-points): 50 s on 4 vCPUs (AMD EPYC).", "r²SCAN single point (8 atoms, 648 k-points): 38 s on 4 vCPUs (AMD EPYC).", "Together these used 12 vCPU-minutes."]}}